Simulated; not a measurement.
{"formula": "BeCl2", "space_group": "Ibam", "property": "orbital make-up of the electronic states", "method": {"name": "r²SCAN+rVV10, with Löwdin's projections of the states", "program": "our DFT code", "known_error": "In our tests on 61 crystals, our DFT code and VASP agreed within 0.05 eV on a centre and 1 point on a share nine times in ten, but another choice of orbitals often changes a share by 10 to 60% of itself, and typically moves a centre by 0.1 eV, or by 0.3 for an early metal's d and 0.7 for a metal's p."}, "notes": ["Our DFT code projects the states on free atoms' orbitals, made orthogonal by Löwdin's method, and our own script averages over energy, so counts and shares are approximate.", "A shell's centre is the mean energy of the middle 80% of its filled states, over all its element's atoms, and its marks are the means around their 10% and 90% points. Its count includes its share of the bonds, so a formally empty shell has one too.", "Energies are from the valence-band top, and states are counted down to −17 eV. A shell may have gaps between its marks, so its centre is a mean and needn't be a level. Weight in a distant band can pull a mark far out, and the centre too.", "The shares of the highest filled and the lowest empty state are means over any states that are degenerate with them. Those within 0.3 eV can differ, since a flatter band nearby can outweigh that state.", "The remaining notes are on the crystal's structure and ground state.", "A real form can lie above another if it is made at high pressure or temperature. DFT can also misrank two forms, as r²SCAN puts rutile above anatase, and hcp Co above bcc.", "The gap of a halide in r²SCAN+rVV10 is typically 25 to 35% too narrow, by our tests."], "caution": "Some of these results are doubtful; see the notes after them.", "structure": {"cell": {"a": 5.155, "b": 9.693, "c": 5.204}, "sites": [["Be", "4a", 0, 0, 0.25], ["Cl", "8j", 0.2129, 0.1135, 0]], "relaxed_in": "r²SCAN+rVV10", "starting_structure": "a measured one from the Crystallography Open Database"}, "values": {"filled_shells": {"Cl 3p": {"electrons_per_atom": 5.3, "centre_eV": -1.75, "lower_mark_eV": -3.8, "upper_mark_eV": -0.4}}, "shares_within_0.3_eV_of_the_valence_band_top_percent": {"Cl 3p": 99, "the rest": 1}, "shares_within_0.3_eV_of_the_conduction_band_bottom_percent": {"Cl 3p": 11, "the rest": 89}, "shares_of_the_highest_filled_state_percent": {"Cl 3p": 100}, "shares_of_the_lowest_empty_state_percent": {"Cl 3p": 11, "the rest": 89}}, "ground_state": {"method": "r²SCAN+rVV10", "program": "our DFT code", "energy_above_hull_meV_per_atom": 16, "magnetic_order": "none"}, "notes_on_the_results": {"notes": ["The rest of the states lies in shells that aren't named, such as most elements' outer s, or in no orbital, as between the atoms. At the conduction-band bottom it is so large that the named shells are a poor description.", "The remaining notes are on the crystal's structure and ground state.", "The crystal lies 16 meV per atom above another structure of this formula, a measured one (COD 1526854) in space group I4_1/acd."]}, "run_times": {"this_property": ["Our DFT code, r²SCAN+rVV10 single point with density of states (6 atoms, 6×6×6 k-mesh, 12×12×12 k-mesh for the density of states): 8 s on 16 vCPUs (AMD EPYC)."]}}